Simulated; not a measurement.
{"formula": "YFePd6", "space_group": "P4/mmm", "property": "relaxed structure and formation energy", "method": {"name": "r²SCAN", "program": "dft", "known_error": "On magnetic metals in our tests, it missed measured formation enthalpies by 0.08 eV per atom and volumes by 2% on average. Its competing phases and elements may have used any of our builds. Put on one zero, their energies agreed within 0.13 meV per atom in nine of ten, but about one magnetic run in fifty ended in another state."}, "notes": ["A learned potential took the relaxation's first steps, and DFT finished it. No distortion of lower symmetry was looked for, except any that an order of spins or orbitals brings, so the crystal may be unstable against one.", "The hull is built from a list of measured and predicted phases of these elements, in the same method. Most of those were relaxed by a learned potential and then loosely by DFT, which in a few left the potential's cell as it was.", "In our tests the cohesive energies of 22 transition metals missed by 0.4 eV per atom on average, and a compound carries its elements' errors in proportion.", "The states at the Fermi level are averaged over about 0.1 eV.", "A label such as Pd1 counts that element's sites, in the structure's order.", "Our list of phases has no other structure of this formula, so none was compared.", "r²SCAN puts the magnetic metals Cr, Fe and Co too low in energy beside many of their compounds, so one that has been made can seem unstable, most of all where that element is among its competing phases. In our tests, the formation energies of CoSb, Co₂P, Zr₂Co, HfCo₂, FeGe, FeSi and Cr₃Si lay about 0.1 to 0.2 eV per atom above measured ones, but those of Pt's alloys with Cr or Fe (CrPt₃, FePt, FePt₃ and Fe₃Pt) lay about as far below.", "r²SCAN can give a metal moments that are too large, or that the real one lacks, and can choose the wrong order."], "structure": {"cell": {"a": 4.002, "c": 7.897}, "sites": [["Y", "1a", 0, 0, 0], ["Fe", "1b", 0, 0, 0.5], ["Pd", "1c", 0.5, 0.5, 0], ["Pd", "1d", 0.5, 0.5, 0.5], ["Pd", "4i", 0, 0.5, 0.2687]], "relaxed_in": "r²SCAN", "before_relaxation": {"source": "a calculated one from the Alexandria database", "space_group": "P4/mmm", "cell": {"a": 4.029, "c": 7.986}, "sites": [["Y", "1a", 0, 0, 0], ["Fe", "1b", 0, 0, 0.5], ["Pd", "1c", 0.5, 0.5, 0], ["Pd", "1d", 0.5, 0.5, 0.5], ["Pd", "4i", 0, 0.5, 0.2679]]}}, "values": {"formation_energy_eV_per_atom": -0.49, "energy_above_hull_meV_per_atom": 31, "cohesive_energy_eV_per_atom": 4.66, "band_gap_eV": 0.0, "states_at_fermi_level_per_eV_per_atom": 0.55, "unenhanced_sommerfeld_coefficient_mJ_per_K2_per_mol_of_atoms": 1.31, "density_g_per_cm3": 10.28, "volume_Å3_per_atom": 15.81, "magnetic_order": "ferromagnetic", "kind_of_order_is_decided_in_this_method": true, "net_moment_μB_per_formula_unit": 4.36, "dimensions_of_bonding": 3, "is_polar": false, "nearest_neighbours_Å": {"Fe–Pd": 2.71, "Pd–Pd": 2.71, "Y–Pd": 2.83}, "neighbours": {"Y": "12 Pd (4 at 2.83 and 8 at 2.92 Å) [cuboctahedron]", "Fe": "12 Pd (8 at 2.71 and 4 at 2.83 Å) [cuboctahedron]", "Pd1": "4 Y at 2.83 Å and 8 Pd at 2.92 Å [cuboctahedron]", "Pd2": "8 Pd at 2.71 Å and 4 Fe at 2.83 Å [cuboctahedron]", "Pd3": "2 Fe at 2.71 Å, 8 Pd (2 at 2.71, 4 at 2.83 and 2 at 2.92 Å) and 2 Y at 2.92 Å [cuboctahedron]"}, "shortest_distances_of_other_pairs_Å": {"Y–Fe": 3.95}, "lowest_mixture_of_other_formulas": [{"formula": "YPd3", "space_group": "Pm-3m", "share_of_atoms": 0.5, "formation_energy_eV_per_atom": -0.883, "structure_is_from": "the Materials Project"}, {"formula": "Fe2Pd7", "space_group": "Fmmm", "share_of_atoms": 0.375, "formation_energy_eV_per_atom": -0.157, "structure_is_by_analogy": true}, {"formula": "FePd2", "space_group": "I4/mmm", "share_of_atoms": 0.125, "formation_energy_eV_per_atom": -0.161, "structure_is_from": "Alexandria"}], "energy_above_that_mixture_meV_per_atom": 31}, "notes_on_the_results": {"notes": ["The formation energy is relative to hcp Y (ferromagnetic in r²SCAN, unlike the real metal; the moments lower that metal by about 40 meV per Y atom), ferromagnetic bcc Fe and fcc Pd (ferromagnetic in r²SCAN, unlike the real metal; the moments lower that metal by about 10 meV per Pd atom)."]}, "run_times": {"relaxation_and_ground_state": ["The learned potential PET-OMat, first guess at the structure, which DFT may not use (8 atoms): 11 s on 4 vCPUs (AMD EPYC).", "r²SCAN single point, 8 runs (8 atoms): from 8 s (64 k-points, spin-polarised) to 38 s (720 k-points, spin-polarised) on 4 vCPUs (AMD EPYC), summing to 2.7 min.", "r²SCAN single point, 8 runs (spin-polarised): from 13 s (16 atoms, 200 k-points, light settings) to 72 s (32 atoms, 196 k-points) on 16 vCPUs (AMD EPYC), summing to 3.3 min.", "r²SCAN relaxation (8 atoms, 294 k-points, spin-polarised, 4 steps): 10 s on 16 vCPUs (AMD EPYC).", "r²SCAN single point with band energies (8 atoms, 784 k-points, bands at 160 k-points, spin-polarised): 19 s on 16 vCPUs (AMD EPYC).", "Together these used 73 vCPU-minutes."]}}